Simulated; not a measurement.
{"formula": "Pd2IrSe2", "space_group": "Ibam", "property": "relaxed structure and formation energy", "method": {"name": "r²SCAN", "program": "dft", "known_error": "On compounds other than oxides and halides in our tests, it missed measured formation enthalpies by 0.06 eV per atom and volumes by 1.6% on average. Its competing phases and elements may have used any of our builds. Put on one zero, their energies agreed within 0.13 meV per atom in nine of ten, but about one magnetic run in fifty ended in another state."}, "notes": ["A learned potential took the relaxation's first steps, and DFT finished it. No distortion of lower symmetry was looked for, except any that an order of spins or orbitals brings, so the crystal may be unstable against one.", "The values with spin–orbit coupling rest on a further run, with no atom moved. All the others leave it out.", "The hull is built from a list of measured and predicted phases of these elements, in the same method. Most of those were relaxed by a learned potential and then loosely by DFT, which in a few left the potential's cell as it was.", "In our tests the cohesive energies of 22 transition metals missed by 0.4 eV per atom on average, and a compound carries its elements' errors in proportion.", "The states at the Fermi level are averaged over about 0.1 eV.", "The formation energy is relative to fcc Pd (ferromagnetic in r²SCAN, unlike the real metal; the moments lower that metal by about 10 meV per Pd atom), fcc Ir and trigonal Se.", "Our list of phases has no other structure of this formula, so none was compared."], "structure": {"cell": {"a": 6.094, "b": 10.446, "c": 5.418}, "sites": [["Pd", "8j", 0.1231, 0.3864, 0], ["Ir", "4a", 0, 0, 0.25], ["Se", "8j", 0.2241, 0.1466, 0]], "relaxed_in": "r²SCAN", "before_relaxation": {"source": "a calculated one from the Alexandria database", "space_group": "Ibam", "cell": {"a": 6.148, "b": 10.518, "c": 5.45}, "sites": [["Pd", "8j", 0.1251, 0.3866, 0], ["Ir", "4a", 0, 0, 0.25], ["Se", "8j", 0.2251, 0.1472, 0]]}}, "values": {"formation_energy_eV_per_atom": -0.185, "energy_above_hull_meV_per_atom": 126, "cohesive_energy_eV_per_atom": 4.26, "band_gap_eV": 0.0, "states_at_fermi_level_per_eV_per_atom": 0.35, "unenhanced_sommerfeld_coefficient_mJ_per_K2_per_mol_of_atoms": 0.83, "density_g_per_cm3": 10.84, "volume_Å3_per_atom": 17.25, "magnetic_order": "none", "formation_energy_with_spin_orbit_eV_per_atom": -0.176, "band_gap_with_spin_orbit_eV": 0.0, "states_at_fermi_level_with_spin_orbit_per_eV_per_atom": 0.38, "dimensions_of_bonding": 3, "is_polar": false, "nearest_neighbours_Å": {"Ir–Se": 2.46, "Pd–Se": 2.46}, "neighbours": {"Pd": "5 Se at 2.46 to 2.89 Å, 3 Pd (1 at 2.81 and 2 at 3.10 Å) and 2 Ir at 2.92 Å", "Ir": "4 Se at 2.46 Å, 2 Ir at 2.71 Å and 4 Pd at 2.92 Å [IrSe₄ tetrahedron, angles 103 to 113°]", "Se": "5 Pd at 2.46 to 2.89 Å and 2 Ir at 2.46 Å"}, "lowest_mixture_of_other_formulas": [{"formula": "PdSe", "space_group": "P4_2/m", "share_of_atoms": 0.8, "formation_energy_eV_per_atom": -0.389, "structure_is_from": "the Materials Project"}, {"formula": "Ir", "share_of_atoms": 0.2}], "energy_above_that_mixture_meV_per_atom": 126}, "notes_on_the_results": {"notes": ["Through its 5 Se, Pd shares edges with 7 Pd and 2 Ir, and corners with 6 Pd (Pd–Se–Pd 112 to 175°) and 6 Ir. Through its 4 Se, Ir shares edges with 4 Pd and 2 Ir, and corners with 12 Pd.", "The relaxed crystal is itself among the listed phases, one built by analogy with a form of CoPd₂Se₂.", "No lower state came from starting with parallel or opposed spins."]}, "run_times": {"relaxation_and_ground_state": ["The learned potential PET-MAD, first guess at the structure, which DFT may not use (10 atoms): 10 s on 4 vCPUs (Intel Xeon).", "r²SCAN single point, 9 runs (10 atoms): from 10 s (72 k-points, spin-polarised) to 38 s (576 k-points) on 4 vCPUs, summing to 3.3 min.", "r²SCAN single point, 4 runs (20 atoms, spin-polarised, light settings): from 15 s (100 k-points) to 40 s (120 k-points) on 16 vCPUs (Intel Xeon), summing to 1.9 min.", "r²SCAN relaxation, 2 runs (10 atoms): 12 s (240 k-points, 7 steps) and 33 s (576 k-points, 4 steps) on 16 vCPUs (Intel Xeon).", "r²SCAN single point with band energies (10 atoms, 256 k-points, bands at 195 k-points): 11 s on 16 vCPUs (Intel Xeon).", "r²SCAN single point with density of states (10 atoms, 135 k-points, 1,080-point k-mesh for the density of states): 9 s on 16 vCPUs (Intel Xeon).", "r²SCAN+SOC single point with density of states (10 atoms, 135 k-points, 1,080-point k-mesh for the density of states): 28 s on 16 vCPUs (Intel Xeon).", "Together these used 69 vCPU-minutes."]}}